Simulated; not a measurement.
{"formula": "K2SnCl6", "space_group": "P4/mnc", "property": "Seebeck coefficient against doping and temperature", "of": {"carriers": "holes"}, "method": {"name": "Boltzmann equation at a constant relaxation time, on r²SCAN's bands with spin–orbit coupling and without rVV10", "program": "The DFT code and BoltzTraP2 26.3.1", "known_error": "In our only tests with gaps over 1 eV in r²SCAN, on three oxides and TiCoSb, whose gaps reach 2.2 eV, it fell short of all 14 measured coefficients, typically by a third. Our checks add no k-points between the lines that a note describes, so a value can occasionally be off by several times what they show, above all where many bands cross near an edge, as in a supercell."}, "notes": ["Each mass is that of one parabolic band with as many holes and the same conductivity or Seebeck coefficient.", "The values without an axis are for grains of all orientations side by side.", "While one sign of carrier conducts, the coefficient depends on how the relaxation time changes with energy, and not on its length. The second set of values has scattering in proportion to the density of states, which in doped crystals missed measurements by more, nearly always falling short, and sometimes had the wrong sign.", "Doping only moves the Fermi level in the static crystal's bands, which is crude at 10²¹ per cm³. Phonon drag and polarons are left out, and whether the crystal can be so doped or so heated isn't calculated.", "The remaining notes are on the crystal's structure and ground state.", "The gap of a halide in r²SCAN+rVV10 is typically 25 to 35% too narrow, by our tests."], "caution": "Some of these results are doubtful; see the notes after them.", "structure": {"cell": {"a": 6.876, "c": 10.22}, "sites": [["K", "4d", 0, 0.5, 0.25], ["Sn", "2a", 0, 0, 0], ["Cl", "4e", 0, 0, 0.24], ["Cl", "8h", 0.2028, 0.2907, 0]], "relaxed_in": "r²SCAN+rVV10", "starting_structure": "a measured one from the Crystallography Open Database"}, "values": {"net_doping_per_cm3": [1e+18, 1e+19, 1e+20, 1e+21], "seebeck_coefficient_microvolt_per_K": {"300 K": [699, 501, 307, 137], "600 K": [793, 595, 397, 205], "900 K": [838, 639, 441, 245]}, "seebeck_coefficient_with_scattering_by_density_of_states_microvolt_per_K": {"300 K": [601, 404, 215, 66], "600 K": [724, 525, 329, 148], "900 K": [787, 589, 392, 202]}, "seebeck_coefficient_by_axis_microvolt_per_K": {"a": {"300 K": [707, 509, 316, 145], "600 K": [802, 604, 406, 214], "900 K": [849, 650, 452, 256]}, "c": {"300 K": [690, 492, 299, 128], "600 K": [782, 583, 386, 194], "900 K": [823, 625, 426, 230]}}, "conductivity_over_relaxation_time_1e18_per_ohm_m_s": {"300 K": [0.01, 0.1, 0.99, 8.4], "600 K": [0.0067, 0.067, 0.66, 6.0], "900 K": [0.005, 0.05, 0.5, 4.7]}, "conductivity_over_relaxation_time_by_axis_1e18_per_ohm_m_s": {"a": {"300 K": [0.0077, 0.077, 0.76, 6.7], "600 K": [0.0055, 0.055, 0.54, 5.0], "900 K": [0.0043, 0.043, 0.43, 4.1]}, "c": {"300 K": [0.015, 0.15, 1.5, 12], "600 K": [0.0091, 0.091, 0.9, 8.0], "900 K": [0.0065, 0.065, 0.64, 5.9]}}, "fermi_level_below_the_valence_band_top_eV": {"300 K": [-0.14, -0.08, -0.02, 0.06], "600 K": [-0.35, -0.23, -0.11, 0.02], "900 K": [-0.59, -0.41, -0.23, -0.05]}, "conductivity_mass_in_electron_masses": {"300 K": [2.8, 2.8, 2.8, 3.4], "600 K": [4.2, 4.2, 4.3, 4.7], "900 K": [5.6, 5.6, 5.6, 6.0]}, "seebeck_mass_in_electron_masses": {"300 K": [4.9, 4.9, 5.0, 5.4], "600 K": [5.1, 5.1, 5.1, 5.0], "900 K": [4.8, 4.8, 4.8, 4.7]}, "highest_power_factor_over_relaxation_time_1e10_W_per_m_K2_s": {"300 K": 16, "600 K": 25, "900 K": 28}, "doping_at_that_power_factor_per_cm3": {"300 K": 8e+20, "600 K": 1e+21, "900 K": 1e+21}, "seebeck_coefficient_at_that_power_factor_microvolt_per_K": {"300 K": 155, "600 K": 205, "900 K": 245}, "gap_of_these_bands_eV": 3.17}, "ground_state": {"method": "r²SCAN+rVV10", "program": "dft", "energy_above_hull_meV_per_atom": 0, "magnetic_order": "none"}, "notes_on_the_results": {"notes": ["The bands have a gap of 3.17 eV, against a gap of 3.19 eV without spin–orbit coupling.", "Within 0.3 eV of their top, the valence bands have maxima at Γ (one valley, shared by 2 bands), at Γ (one valley, 0.07 eV lower), at M (one valley, 0.08 eV lower), at a point near k = (0.22, 0, 0) (one valley, 0.17 eV lower) and further off at other points. Here k is in the reciprocal axes of the conventional cell. Valleys with a barrier of under 15 meV between them count as one. Where two bands cross, the interpolation can make the crossing look like a valley.", "The sums count the calculated bands' states within 1.2 eV of the band edges, with BoltzTraP2's limit on the Fermi function's argument (fd._FD_XMAX) set to 60. For the second set, our script finds the mean squared velocity at each energy in bins of 0.005 meV, on up to eight randomly shifted k-meshes.", "BoltzTraP2 interpolated the bands from 167 k-points that symmetry leaves distinct, and misses further points near the edges by about 2 meV. The crystal's lattice planes lie up to 10.2 Å apart, so each k-point near a band edge was put on a line of 12 across the zone, at right angles to those planes. As a check, the sums were repeated with lines of half as many, and with a Fourier series that is smoother from one line to the next, each time with other random shifts. That changes the given tables of Seebeck coefficients and conductivities by 3% or less, with a coefficient's size taken as at least 86 μV/K and at most 500.", "The highest power factor is sought among the dopings of 10¹⁷ to 10²¹ per cm³ that give the coefficient the carriers' own sign, and leave the Fermi level within 0.5 eV of the gap. At 600 and 900 K it is still rising at one of those limits."]}, "run_times": {"this_property": ["r²SCAN single point, 2 runs (18 atoms): 13 s (36 k-points) and 15 s (96 k-points) on 4 vCPUs (AMD EPYC).", "r²SCAN single point with band energies (18 atoms, 36 k-points, bands at 33 k-points): 8 s on 16 vCPUs (AMD EPYC).", "r²SCAN single point with band energies (18 atoms, 36 k-points, bands at 3 k-points): 12 s on 4 vCPUs (AMD EPYC).", "r²SCAN+SOC single point with band energies, 3 runs (18 atoms, 36 k-points): from 9 s (bands at 3 k-points) to 43 s (bands at 56 k-points) on 16 vCPUs (AMD EPYC), summing to 81 s.", "r²SCAN+SOC single point with band energies (18 atoms, 36 k-points, bands at 120 k-points): 1.9 min on 16 vCPUs (Intel Xeon).", "BoltzTraP2, band interpolation and Boltzmann transport, 3 runs (18 atoms, 23 bands): from 18 s to 19 s (both of those: 167 irreducible k-points) on 4 vCPUs (AMD EPYC), summing to 55 s.", "BoltzTraP2, band interpolation and search for valleys (18 atoms, 23 bands, 53 irreducible k-points): 2 s on 4 vCPUs (AMD EPYC).", "Together these used 60 vCPU-minutes."]}}